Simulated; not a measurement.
{"formula": "Rb2TeSe4", "space_group": "C2/m", "property": "spin–orbit splittings at the band edges", "method": {"name": "r²SCAN with spin–orbit coupling", "program": "dft", "known_error": "In our tests on 11 semiconductors with no atom heavier than tellurium, r²SCAN's split-off energies were typically 5% under the measured ones (in Carrier and Wei, arXiv:cond-mat/0403409), while its gaps are usually too narrow, and its spin splittings have had only one test against measurement (Sakano et al., arXiv:1205.3005)."}, "notes": ["The bands, and so the gap, were made self-consistent with spin–orbit coupling, with no atom moved.", "The crystal has an inversion, which with time reversal keeps every level twofold, so no band's spins are split.", "Coordinates of k are in the reciprocal axes of the conventional cell.", "The remaining notes are on the crystal's structure and ground state.", "Without spin–orbit coupling, a narrow gap in r²SCAN+rVV10 of a compound of Sb, Te, Hg or Tl can be too wide as well as too narrow."], "values": {"r²SCAN_gap_without_the_coupling_eV": 1.16, "r²SCAN_gap_with_the_coupling_eV": 1.13, "valence_top_at": "Γ", "conduction_bottom_at": "near k = (0.98, 0.14, −0.48)", "valence_spin_splitting_meV": 0, "valence_spin_splitting_coefficient_α_eV_Å": 0, "conduction_spin_splitting_meV": 0, "conduction_spin_splitting_coefficient_α_eV_Å": 0}, "structure": {"cell": {"a": 10.995, "b": 8.561, "c": 5.283, "beta": 116.24}, "sites": [["Rb", "4i", 0.3235, 0, 0.6662], ["Te", "2a", 0, 0, 0], ["Se", "8j", 0.0849, 0.2373, 0.7381]], "relaxed_in": "r²SCAN+rVV10", "starting_structure": "a calculated one from the Materials Project"}, "ground_state": {"method": "r²SCAN+rVV10", "program": "dft", "energy_above_hull_meV_per_atom": 0, "magnetic_order": "none"}, "notes_on_the_results": {"notes": ["Without the coupling, neither edge is a threefold level that lies clear of the other bands, so no split-off energy is given."]}, "run_times": {"this_property": ["r²SCAN single point, 2 runs (7 atoms): 6 s (45 k-points) and 8 s (180 k-points) on 4 vCPUs (AMD EPYC 9R45).", "r²SCAN single point with band energies, 2 runs (7 atoms, 45 k-points): 7 s (bands at 79 k-points) and 9 s (bands at 32 k-points) on 4 vCPUs (AMD EPYC).", "r²SCAN+SOC single point with band energies (7 atoms, 45 k-points, with a search for the band edges over many further k-points): 11 s on 16 vCPUs (AMD EPYC).", "Together these used 4.9 vCPU-minutes."]}}